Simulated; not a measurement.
{"step": "Al(N(CH3)2)2(Me-amd)* → Al(N(CH3)2)2* + Me-amd*", "abbreviations": {"Me-amd": "N,N'-dimethylacetamidinate, C4H9N2"}, "face": "θ-CuAl₂(101)", "about": "Part of a network of reactions for the thermal atomic layer deposition of CuAl2 on itself. The slab was cut from the crystal at rev-vdW-DF2's lattice (a = 6.044, c = 4.870 Å), and is 6.3 Å thick, with its lowest 42% of atoms held and Al and Cu outermost. In rev-vdW-DF2 its surface energy is 20% above that of the lowest face that was tried, (001), at chemical potentials midway between those of the film's equilibria with its two neighbouring solids. In rev-vdW-DF2's tests of this slab with Cl, CO and an adatom, a finer k-mesh than the energies' moved an energy of adsorption by up to 0.03 eV (2.5%), a wider cell (where the site was the same) by 0.01 eV (1.1%), and more held layers by 0.11 eV (10.4%), where the percentages are of those energies' mean size. By rev-vdW-DF2's static energies this ending would take up more Al even at the film's Al-poor limit, so a lone fragment here binds to a face that would probably be partly covered. The film is taken to be this form of the crystal, though it may grow in another, or be amorphous.", "method": "Plane-wave PAW DFT in our DFT code. rev-vdW-DF2 made the structures and vibrations, from starts that learned potentials proposed, and r²SCAN+rVV10, optB88-vdW and RPBE are single points on those structures. optB88-vdW is close kin to rev-vdW-DF2, so their agreement shows little, and RPBE has no dispersion, so it binds large fragments too weakly. A star marks what is adsorbed. Each fragment is alone in its cell on a clean face, where a film that grows is crowded and rough. Energies are electronic, with no zero-point energy unless they say so. The slab is Al64Cu32, with its lowest 40 atoms held, in a cell of 1.88 nm² by 25 Å, with a dipole correction. Its k-mesh is 2×2 shifted for structures and 2×2 shifted for energies, which are extrapolated from a Gaussian smearing of 0.2 eV. Each energy had a search for lower electronic states. rev-vdW-DF2's also tested for a magnet, and the other methods have spin only where it found one. Wavenumbers are with the slab held still, so by the reduced mass the stretch of a bond to one of its atoms is too low, by up to about half where that atom is much the lighter. Reactants and products are each at their lowest found, and apart, from runs that aren't among those timed here. Free molecules and solids were relaxed in rev-vdW-DF2 too, in cells and meshes of their own, and each method has one cutoff for them and the slab. Atoms count as bonded within 1.22 times the sum of their covalent radii plus 0.1 Å, and hollows of different stacking aren't told apart.", "search": "The learned potential PET-MAD began 32 scans, and refined the lowest, which it also tried at 24 other places. Another learned potential climbed from 32 copies of the lowest tops. DFT tried 4 of the lowest paths, and a lower one may exist. Moves between sites and conformers are taken to be faster than the step. One calculator jumped between all these structures, which is the likely cause of any warning on its trajectory's energy.", "known_errors": ["Against 15 barriers of small molecules on Ru, Rh, Ir and NiAl, derived from measurements (three are those of functionals that match molecular beams, one of them RPBE), the mean absolute error was 0.41 eV (46% of the mean size) in rev-vdW-DF2, 0.50 (55%) in r²SCAN+rVV10, 0.35 (39%) in optB88-vdW and 0.16 (18%) in RPBE. On average rev-vdW-DF2 put the 7 from the gas 0.56 eV (77%) too low, the 5 splittings on the surface 0.29 eV (31%) too low and the 3 recombinations 0.28 eV (22%) too high. In rev-vdW-DF2, 29 differences between them of over 0.2 eV (0.87 on average) were 58% off, and 86% had the right sign. So rev-vdW-DF2 missed our pass mark (0.2 eV and 25%, with differences under 50% off and 85% right in sign). RPBE met it. Trends between faces are barely tested. No measured case had a halogen, a precursor or a large ligand, or was on Mo or a silicide.", "In all 26 whole reactions that were checked against tabulated enthalpies (of metal halides, carbonyls and RuO₄), all four methods put the way from the gaseous precursor to the film too far uphill, by a mean 1.6 to 1.9 eV a molecule (47% to 57% of the mean size). Their spread doesn't show this error, and how it's shared among the steps is unknown.", "A random 162 steps were searched again on PET-MAD alone, about three times as hard and from another seed. In rev-vdW-DF2 its top was over 0.1 eV lower (about 14% of a typical barrier) in 24, and that much higher in 11. Only 10 of the lower ones were converged saddles that lead to the products, and those were at most 0.5 eV lower.", "As a test of the program alone, VASP made r²SCAN+rVV10 single points on the same structures for 1099 steps of smaller fragments without spin. Its barriers differed from our DFT code's by a mean 0.004 eV (0.6% of their mean size), and by at most 0.03."], "outcome": "The top is a saddle that was converged on DFT's forces, with a negative curvature along its mode. DFT relaxations from its two sides gave the structures before and after it. Those could stop at 0.05 eV/Å, so either may be a shelf and no true minimum.", "top_above_the_reactants_eV": {"rev-vdW-DF2": 0.58, "r²SCAN+rVV10": 0.64, "optB88-vdW": 0.62, "RPBE": 0.44, "range": "0.20 eV, 35% of their mean size (0.06 eV without RPBE)"}, "top_above_the_free_molecule_eV": {"rev-vdW-DF2": -1.66, "r²SCAN+rVV10": -1.91, "optB88-vdW": -1.75, "RPBE": 0.31, "range": "2.22 eV, 158% of their mean size (0.25 eV without RPBE)", "signs": "differ, but only by RPBE's"}, "reaction_energy_eV": {"rev-vdW-DF2": 0.12, "r²SCAN+rVV10": 0.14, "optB88-vdW": 0.26, "RPBE": -0.02, "range": "0.28 eV, 207% of their mean size (0.14 eV without RPBE)", "signs": "too near zero to tell"}, "rates": {"about": "By transition-state theory, at kT/h over the highest in free energy of the top and the two sides, with no tunnelling, diffusion or count of equivalent paths. Where two fragments meet, a constant is per site, and is to be multiplied by both coverages. The adsorbate's atoms vibrate harmonically on a rigid slab, with imaginary modes and those under 50 cm⁻¹ raised to that, which understates the entropy of what is loosely bound.", "°C": [200, 300, 400], "forward": {"rev-vdW-DF2_zero_point_change_to_the_top_eV": -0.08, "rev-vdW-DF2_prefactor_over_the_top_at_300_°C_per_s": "1.1e+14", "log10_rate_constant_per_s": {"rev-vdW-DF2": [8.7, 9.7, 10.4], "r²SCAN+rVV10": [8.0, 9.2, 10.0], "optB88-vdW": [8.2, 9.3, 10.1], "RPBE": [10.2, 10.9, 11.5], "range": [2.2, 1.7, 1.5], "range_without_RPBE": [0.7, 0.5, 0.4]}}, "backward": {"rev-vdW-DF2_zero_point_change_to_the_top_eV": -0.05, "rev-vdW-DF2_prefactor_over_the_top_at_300_°C_per_s": "2.3e+13", "log10_rate_constant_per_s": {"rev-vdW-DF2": [8.9, 9.7, 10.3], "r²SCAN+rVV10": [8.5, 9.4, 10.0], "optB88-vdW": [10.0, 10.6, 11.1], "RPBE": [9.0, 9.8, 10.3], "range": [1.5, 1.2, 1.1], "range_without_RPBE": [1.5, 1.2, 1.1]}}, "from_the_gas": {"about": "Of an ideal gas that is trapped at every collision, and then either leaves or takes this step, on 15 sites a nm².", "collisions_per_site_and_s_at_10_Pa": [5700.0, 5200.0, 4800.0], "log10_chance_per_collision": {"rev-vdW-DF2": [0.0, 0.0, 0.0], "r²SCAN+rVV10": [0.0, 0.0, 0.0], "optB88-vdW": [0.0, 0.0, 0.0], "RPBE": [-12.1, -11.4, -10.8], "range": [12.1, 11.4, 10.8], "range_without_RPBE": [0.0, 0.0, 0.0]}}}, "in_rev-vdW-DF2": {"apart": {"Al(N(CH3)2)2(Me-amd)*": "Al to 3 Al and 1 Cu; N to 1 Al (×3)", "Al(N(CH3)2)2*": "Al to 4 Al and 1 Cu; N to 1 Al (×2)", "Me-amd*": "N to 1 Al (×2)"}, "along_the_path": {"before": {"eV_against_the_top_on_the_structures_mesh": -0.06, "parting_Al1–N30_Å": 2.1, "bonded": "Al to 1 Al and 1 Cu; N to 1 Al (×3); C to 1 Al"}, "top": {"eV_against_the_top_on_the_structures_mesh": 0.0, "parting_Al1–N30_Å": 2.57, "bonded": "Al to 1 Al and 1 Cu; N to 1 Al (×3); C to 1 Al"}, "after": {"eV_against_the_top_on_the_structures_mesh": -0.42, "parting_Al1–N30_Å": 4.31, "bonded": "Al to 1 Al and 1 Cu; N to 1 Al (×2); C to 1 Al; N to 1 Al and 1 Cu"}}, "at_the_top": {"bonds_to_the_slab_Å": {"Al1–Cu(s)": [2.35], "Al1–Al(s)": [3.13], "N15–Al(s)": [2.06], "N24–Al(s)": [1.98], "C25–Al(s)": [2.45], "N30–Al(s)": [2.06]}, "own_bonds_Å": {"Al1–N6": 1.82, "C2–N6": 1.45, "N6–C7": 1.45, "Al1–N15": 2.01, "C11–N15": 1.49, "N15–C16": 1.5, "C20–N24": 1.45, "N24–C25": 1.32, "C25–C26": 1.49, "C25–N30": 1.37, "N30–C31": 1.46}, "bader_charge_e": -0.58, "bader_charges_e": {"Al1": 2.06, "C2": 0.36, "N6": -1.39, "C7": 0.35, "C11": 0.27, "N15": -1.48, "C16": 0.26, "C20": 0.33, "N24": -1.36, "C25": 0.98, "C26": 0.02, "N30": -1.37, "C31": 0.32}, "work_function_eV": {"clean": 4.58, "with_it": 3.53}, "d_band_centre_of_the_bonded_atoms_when_clean_eV": -3.3, "largest_move_of_a_slab_atom_Å": 0.99, "wavenumbers_cm-1": "106i 32 54 68 78 86 91 105 111 118 131 146 157 175 176 186 192 203 216 220 227 260 268 274 279 287 307 322 347 361 378 455 474 540 558 591 605 783 854 934 964 997 1001 1038 1051 1070 1076 1079 1085 1095 1112 1119 1132 1138 1153 1189 1189 1246 1333 1352 1381 1387 1389 1402 1406 1411 1415 1415 1418 1424 1426 1431 1433 1435 1440 1443 1451 1453 1454 1472 1541 2832 2841 2855 2865 2890 2894 2904 2905 2944 2950 2953 2964 2966 2971 2972 2977 2980 2982 3009 3015 3062", "structure_Å": "Al1 0.00 0.00 1.75; C2 0.28 0.35 4.65; H3 0.14 1.36 5.09; H4 -0.69 -0.16 4.66; H5 0.94 -0.20 5.35; N6 0.85 0.41 3.32; C7 2.19 0.95 3.34; H8 2.21 1.99 3.73; H9 2.86 0.36 4.00; H10 2.64 0.96 2.34; C11 -2.86 -0.40 2.56; H12 -3.88 0.03 2.60; H13 -2.54 -0.63 3.59; H14 -2.92 -1.34 1.98; N15 -1.92 0.55 1.90; C16 -1.97 1.83 2.67; H17 -1.22 2.54 2.29; H18 -2.97 2.31 2.56; H19 -1.79 1.65 3.74; C20 3.87 -2.40 2.48; H21 4.07 -1.41 2.92; H22 4.59 -2.56 1.66; H23 4.06 -3.18 3.24; N24 2.52 -2.49 1.95; C25 1.47 -2.62 2.72; C26 1.53 -2.88 4.19; H27 0.57 -2.66 4.68; H28 1.77 -3.94 4.38; H29 2.31 -2.27 4.66; N30 0.31 -2.54 1.99; C31 -0.84 -3.31 2.46; H32 -1.66 -3.17 1.75; H33 -0.61 -4.40 2.49; H34 -1.19 -2.99 3.45; Cu(s) 1.02 -0.09 -0.37; Al(s) 0.99 2.38 -0.02; Al(s) -2.71 0.97 0.04; Al(s) 1.45 -2.47 0.28"}}, "notes": ["Whatever has over nine atoms other than H is in a wider cell than the rest. Each energy is taken against its own cell's clean slab.", "No barrier was sought between the gas and its adsorbed state."], "notes_on_the_results": {"doubts": ["The top moves an atom of the slab by 0.99 Å, so it doesn't simply lie on the face as that was cut."]}, "run_times": ["a search for a fragment's poses with the learned potential PET-MAD (130 atoms): 1,495 s on 16 vCPUs (AMD EPYC).", "a search for a step's saddles with the learned potential PET-MAD (130 atoms): 2,292 s on 16 vCPUs (AMD EPYC).", "rev-vdW-DF2 search for a saddle and its ends in our DFT code, with the learned potential PET-MAD choosing the steps, 2 runs (130 atoms): 698 to 2,901 s each on 16 vCPUs (Intel Xeon).", "rev-vdW-DF2 relaxation of a slab in our DFT code (96 atoms): 142 s on 16 vCPUs (Intel Xeon).", "rev-vdW-DF2 single point on a slab in our DFT code, with a search for lower electronic states, 3 runs (96 to 130 atoms): 40 to 465 s each on 16 vCPUs (Intel Xeon).", "r²SCAN+rVV10 single point on a slab in our DFT code, with a search for lower electronic states, 2 runs (96 to 130 atoms): 115 to 136 s each on 16 vCPUs (AMD EPYC, Intel Xeon).", "optB88-vdW single point on a slab in our DFT code, with a search for lower electronic states, 2 runs (96 to 130 atoms): 31 to 72 s each on 16 vCPUs (AMD EPYC, Intel Xeon).", "RPBE single point on a slab in our DFT code, with a search for lower electronic states, 2 runs (96 to 130 atoms): 27 to 43 s each on 16 vCPUs (AMD EPYC, Intel Xeon).", "searches for saddles and their ends with a learned potential, and not DFT (130 atoms): 34 s on one shared H100.", "rev-vdW-DF2 force constants of an adsorbate by finite differences in our DFT code, 6 runs (130 atoms): 744 to 3,120 s each on 16 vCPUs (AMD EPYC, Intel Xeon)."]}